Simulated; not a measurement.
{"material": "Pt₅Ga₃ on GaN(0001)", "family": "contacts to nitride semiconductors", "design": {"semiconductor": "GaN", "face": "(0001)", "contact": "Pt5Ga3"}, "name": "Pt₅Ga₃ on GaN(0001)", "semiconductor": "GaN", "semiconductor_face": "(0001)", "contact": "Pt5Ga3", "contact_structure": "relaxed from COD 1523253", "contact_space_group": "Cmmm", "spin": "none, so any magnetic order is left out", "terminating_element": null, "segregated_element": null, "method": "Periodic cells of alternating semiconductor and contact, each with two interfaces and its own orientation of the contact, which takes the strain. The learned potential PET-MAD chose each cell's endings and arrangement. Our DFT code then relaxed all but the semiconductor's middle in r²SCAN (PAW, 480 eV). A barrier joins r²SCAN's Fermi level to the bulk's HSE06 band edges through the electrostatic potential in that middle, with spin–orbit coupling in the valence edge. It is the named face's, and the interface energy is the mean of that face's and the opposite one's. The interface energy is against the bulk semiconductor and the strained contact, whose strain energy is the learned potential's, at the chemical potentials given, which are in the middle of any range that is left free, and against the pure element for any added atoms. That with no reservoir has each cell at the potentials that favour it least, of those that the two crystals allow. A relaxation has settled once its forces are under 0.12 eV/Å and the next step promises under 0.03 eV, or once they are under 0.35 eV/Å and two steps have gained under 0.03 eV.", "check_against_measurements": {"summary": "This method failed its comparison with measurements on such contacts. Against published electron barriers of 13 contacts on GaN and AlN, it was 1.16 eV off (root mean square), though studies of n-type and p-type layers differ by more than that among themselves. Within one study, the difference between two contacts was 1.00 eV off, which is worse than the 0.42 eV of predicting none. AlGaN₂, BN, most compounds and interface energies are unchecked. That comparison came before the search was made to favour stoichiometric faces, and a rerun of most of its cases was still worse than predicting none. The calculated gaps of GaN and AlN are 3.15 and 5.61 eV, against a measured 3.43 (Liu et al., MRS Proceedings) and 6.02 (Physical Review B 82, 075208, 2010). So these values are this method's, and aren't known to be a real contact's.", "properties": {}}, "notes": ["on this polar face the barrier is rough, as the potential's slope in the semiconductor's middle is followed in a straight line to the face", "every interface is clean and at 0 K; the search lets the outer 3 to 4 Å of each crystal mix, which for a reactive metal can take up most or all of the contact, as that may be only 11 Å thick", "the search is short and can miss the lowest arrangement, and the barriers have no image lowering or band bending", "the k-mesh is shifted to leave out the zone's centre, so states at a band's very edge aren't sampled; a negative barrier means that the Fermi level lies in the band, and its size is rough", "VASP supplied the band edges' small steps from the k-mesh to the true extrema, and the spin–orbit shift", "in choosing the cells, any more or less N than a stoichiometric face has was priced at whichever end of the semiconductor's range of chemical potentials favours it least", "the search could add or remove outer atoms, so the element that meets the contact needn't be the one that usually ends this face"], "electron_barrier_eV": 1.29, "hole_barrier_eV": 1.86, "hse06_band_gap_eV": 3.15, "interface_energy_J_per_m2": 1.09, "interface_energy_with_no_reservoir_J_per_m2": 1.36, "values_are": "means over the cells", "cells_without_a_result": 0, "barrier_standard_error_eV": 0.19, "barrier_standard_error_is": "from the 0.27 eV by which such a contact's cells usually scatter", "chemical_potentials_against_the_elements_eV": {"Ga": -0.65, "N": -0.65, "Pt": -0.55}, "cells": [{"contact_face": "(010)", "contact_strains_percent": [6.6, -2.4], "area_angstrom2": 61.6, "formula": "Ga87N63Pt38", "electron_barrier_eV": 1.34, "hole_barrier_eV": 1.81, "interface_energy_J_per_m2": 1.13, "rough_electron_barrier_at_the_opposite_face_eV": 1.25, "k_mesh": [4, 4, 1], "largest_force_eV_per_angstrom": 0.058, "relaxation_settled": true, "thickest_mixed_layer_angstrom": 0.0, "contact_atoms": 62, "contact_atoms_over_3.6_angstrom_from_the_semiconductors": 46, "structure_from_the_learned_potential": {"lattice_angstrom": [[-1.594, 8.284, 0.0], [-6.377, -5.523, 0.0], [0.091, -0.698, 39.515]], "species": ["Pt", "Pt", "Ga", "Pt", "Pt", "Ga", "Pt", "Pt", "Ga", "Pt", "Pt", "Pt", "Ga", "Ga", "Ga", "N", "N", "N", "N", "N", "N", "N", "Ga", "Ga", "Ga", "Ga", "Ga", "Ga", "Ga", "N", "N", "N", "N", "N", "N", "N", "Ga", "Ga", "Ga", "Ga", "Ga", "Ga", "Ga", "N", "N", "N", "N", "N", "N", "N", "Ga", "Ga", "Ga", "Ga", "Ga", "Ga", "Ga", "N", "N", "N", "N", "N", "N", "N", "Ga", "Ga", "Ga", "Ga", "Ga", "Ga", "Ga", "N", "N", "N", "N", "N", "N", "N", "Ga", "Ga", "Ga", "Ga", "Ga", "Ga", "Ga", "N", "N", "N", "N", "N", "N", "N", "Ga", "Ga", "Ga", "Ga", "Ga", "Ga", "Ga", "N", "N", "N", "N", "N", "N", "N", "Ga", "Ga", "Ga", "Ga", "Ga", "Ga", "Ga", "N", "N", "N", "N", "N", "N", "N", "Ga", "Ga", "Ga", "Ga", "Ga", "Ga", "Ga", "N", "N", "N", "N", "N", "N", "N", "Ga", "Ga", "Ga", "Ga", "Ga", "Ga", "Ga", "Pt", "Pt", "Ga", "Ga", "Pt", "Pt", "Pt", "Ga", "Ga", "Pt", "Pt", "Pt", "Pt", "Ga", "Ga", "Ga", "Ga", "Pt", "Pt", "Pt", "Pt", "Pt", "Pt", "Ga", "Ga", "Pt", "Pt", "Pt", "Pt", "Ga", "Ga", "Ga", "Ga", "Pt", "Pt", "Pt", "Pt", "Pt", "Pt", "Ga", "Ga", "Pt", "Pt", "Pt", "Pt", "Ga", "Ga"], "cartesian_positions_angstrom": [[-2.05, -1.378, -15.064], [-6.351, -2.233, -14.756], [-1.498, 5.472, -14.694], [-2.886, 3.164, -14.65], [-7.188, 2.488, -14.647], [-1.417, 1.072, -14.577], [-4.695, 0.91, -14.374], [-5.318, 4.648, -14.369], [-4.891, 2.774, -12.758], [-3.191, 5.492, -12.738], [-6.36, -0.311, -12.67], [-2.869, -0.224, -12.739], [-4.63, -2.189, -12.636], [-1.622, 3.351, -12.539], [-1.896, 7.66, -12.496], [-4.801, 2.768, -10.8], [-4.771, -2.725, -10.738], [-1.596, 2.78, -10.706], [-1.6, 8.25, -10.687], [-3.172, -0.003, -10.657], [-6.376, 0.001, -10.59], [-3.165, 5.504, -10.6], [-6.362, -3.681, -10.141], [-3.197, 1.842, -10.123], [-4.79, 4.603, -10.103], [-6.359, 1.844, -10.061], [-4.769, -0.9, -10.016], [-1.613, -0.935, -9.985], [-1.584, 4.617, -9.969], [-6.374, -3.685, -8.164], [-3.191, 1.849, -8.146], [-4.79, 4.596, -8.131], [-6.366, 1.847, -8.109], [-4.775, -0.92, -8.073], [-1.591, -0.92, -8.054], [-1.592, 4.599, -8.043], [-4.786, -2.77, -7.474], [-1.588, 2.744, -7.472], [-7.959, 2.771, -7.466], [-4.773, 2.766, -7.469], [-3.188, 0.016, -7.452], [-3.203, 5.515, -7.444], [-6.369, 0.008, -7.444], [-4.784, -2.765, -5.519], [-6.375, 0.005, -5.498], [-3.188, 0.006, -5.504], [-4.777, 2.762, -5.518], [0.006, 0.004, -5.514], [-1.592, 2.752, -5.518], [-3.194, 5.52, -5.499], [-6.375, -3.682, -4.867], [-1.594, 4.598, -4.872], [-4.781, -0.922, -4.87], [-6.372, 1.845, -4.868], [-1.591, -0.918, -4.871], [-3.186, 1.843, -4.866], [-4.786, 4.601, -4.867], [-6.377, -3.682, -2.917], [-1.594, 4.602, -2.917], [-4.783, -0.92, -2.917], [-6.377, 1.841, -2.917], [-1.594, -0.92, -2.917], [-3.188, 1.841, -2.917], [-4.783, 4.602, -2.917], [-4.783, -2.761, -2.277], [-6.377, 0.0, -2.277], [-3.188, 0.0, -2.277], [-4.783, 2.761, -2.277], [0.0, 0.0, -2.277], [-1.594, 2.761, -2.277], [-3.188, 5.522, -2.277], [-4.783, -2.761, -0.32], [-6.377, 0.0, -0.32], [-3.188, 0.0, -0.32], [-4.783, 2.761, -0.32], [0.0, 0.0, -0.32], [-1.594, 2.761, -0.32], [-3.188, 5.522, -0.32], [-6.377, -3.682, 0.32], [-1.594, 4.602, 0.32], [-4.783, -0.92, 0.32], [-6.377, 1.841, 0.32], [-1.594, -0.92, 0.32], [-3.188, 1.841, 0.32], [-4.783, 4.602, 0.32], [-6.377, -3.682, 2.277], [-1.594, 4.602, 2.277], [-4.783, -0.92, 2.277], [-6.377, 1.841, 2.277], [-1.594, -0.92, 2.277], [-3.188, 1.841, 2.277], [-4.783, 4.602, 2.277], [-4.783, -2.761, 2.917], [-6.377, 0.0, 2.917], [-3.188, 0.0, 2.917], [-4.783, 2.761, 2.917], [0.0, 0.0, 2.917], [-1.594, 2.761, 2.917], [-3.188, 5.522, 2.917], [-4.789, -2.763, 4.877], [-6.377, 0.007, 4.874], [-3.185, 0.003, 4.874], [-4.788, 2.752, 4.874], [-0.001, -0.003, 4.871], [-1.599, 2.757, 4.871], [-3.183, 5.528, 4.874], [-6.388, -3.692, 5.506], [-1.587, 4.596, 5.497], [-4.781, -0.913, 5.497], [-6.385, 1.845, 5.524], [-1.592, -0.912, 5.514], [-3.191, 1.841, 5.518], [-4.777, 4.596, 5.484], [-4.768, 4.593, 7.43], [-1.579, 4.586, 7.45], [-4.783, -0.909, 7.452], [-6.393, -3.701, 7.466], [-3.196, 1.841, 7.483], [-1.595, -0.908, 7.482], [-6.398, 1.852, 7.497], [-4.78, -2.772, 8.003], [-3.169, 5.519, 8.041], [-6.382, 0.002, 8.094], [-4.791, 2.768, 8.107], [-3.197, 0.004, 8.116], [-1.596, 2.755, 8.116], [-0.018, 0.005, 8.169], [-4.758, -2.797, 9.922], [-3.13, 5.519, 9.978], [-6.38, -0.004, 10.055], [-4.802, 2.797, 10.072], [-1.589, 2.741, 10.082], [-3.23, -0.003, 10.095], [-0.05, 0.007, 10.199], [-4.73, 4.674, 10.617], [-4.832, -1.014, 10.632], [-1.582, 4.587, 10.741], [-3.208, 1.858, 10.76], [-6.329, -3.628, 10.753], [-1.671, -0.983, 10.765], [-6.38, 1.83, 10.776], [-5.521, -2.408, 12.923], [-4.227, 6.053, 12.899], [-4.119, -0.176, 13.157], [-5.592, 3.826, 13.15], [-6.183, 1.378, 13.23], [-1.689, 4.571, 13.224], [-3.499, 2.266, 13.218], [-1.17, 2.089, 13.836], [-2.156, 7.037, 13.832], [-7.349, 3.536, 15.013], [-2.337, 0.08, 14.986], [-6.038, -0.655, 15.066], [-3.72, 4.29, 15.074], [-4.083, -2.327, 15.355], [-4.87, 1.855, 15.456], [-1.68, 4.58, 16.588], [-0.878, 0.443, 16.986], [-2.751, 2.272, 16.96], [-3.54, 6.337, 17.023], [-6.188, -2.698, 17.056], [-6.965, 1.364, 16.966], [-5.454, 3.864, 17.093], [-4.272, -0.195, 17.025], [-4.86, 1.818, 18.586], [-4.05, -2.282, 18.596], [-3.436, 4.223, 18.915], [-2.427, 0.13, 18.982], [-7.319, 3.459, 19.008], [-6.246, -0.552, 18.921], [-1.297, 2.599, 19.232], [-2.049, 6.569, 19.221], [-5.273, 3.916, 20.74], [-4.463, -0.275, 20.771], [-6.348, 1.562, 20.873], [-5.552, -2.604, 20.806], [-3.385, 2.049, 20.794], [-4.132, 6.257, 20.833], [-0.921, 0.526, 21.241], [-1.654, 4.592, 20.981], [-1.994, 6.678, 22.524], [-1.348, 2.611, 22.607], [-6.771, 3.648, 22.822], [-6.083, -0.544, 22.879], [-3.006, 0.028, 22.874], [-3.674, 4.083, 22.724], [-4.9, 1.863, 23.224], [-4.202, -2.27, 23.373]]}, "structure_relaxed_in_r2scan": {"lattice_angstrom": [[-1.594, 8.284, 0.0], [-6.377, -5.523, 0.0], [0.061, -0.64, 39.489]], "species": ["Pt", "Pt", "Ga", "Pt", "Pt", "Ga", "Pt", "Pt", "Ga", "Pt", "Pt", "Pt", "Ga", "Ga", "Ga", "N", "N", "N", "N", "N", "N", "N", "Ga", "Ga", "Ga", "Ga", "Ga", "Ga", "Ga", "N", "N", "N", "N", "N", "N", "N", "Ga", "Ga", "Ga", "Ga", "Ga", "Ga", "Ga", "N", "N", "N", "N", "N", "N", "N", "Ga", "Ga", "Ga", "Ga", "Ga", "Ga", "Ga", "N", "N", "N", "N", "N", "N", "N", "Ga", "Ga", "Ga", "Ga", "Ga", "Ga", "Ga", "N", "N", "N", "N", "N", "N", "N", "Ga", "Ga", "Ga", "Ga", "Ga", "Ga", "Ga", "N", "N", "N", "N", "N", "N", "N", "Ga", "Ga", "Ga", "Ga", "Ga", "Ga", "Ga", "N", "N", "N", "N", "N", "N", "N", "Ga", "Ga", "Ga", "Ga", "Ga", "Ga", "Ga", "N", "N", "N", "N", "N", "N", "N", "Ga", "Ga", "Ga", "Ga", "Ga", "Ga", "Ga", "N", "N", "N", "N", "N", "N", "N", "Ga", "Ga", "Ga", "Ga", "Ga", "Ga", "Ga", "Pt", "Pt", "Ga", "Ga", "Pt", "Pt", "Pt", "Ga", "Ga", "Pt", "Pt", "Pt", "Pt", "Ga", "Ga", "Ga", "Ga", "Pt", "Pt", "Pt", "Pt", "Pt", "Pt", "Ga", "Ga", "Pt", "Pt", "Pt", "Pt", "Ga", "Ga", "Ga", "Ga", "Pt", "Pt", "Pt", "Pt", "Pt", "Pt", "Ga", "Ga", "Pt", "Pt", "Pt", "Pt", "Ga", "Ga"], "cartesian_positions_angstrom": [[-1.981, -1.365, -15.053], [-6.333, -2.304, -14.676], [-1.494, 5.448, -14.733], [-2.882, 3.089, -14.582], [-7.124, 2.478, -14.52], [-1.364, 1.058, -14.538], [-4.685, 0.899, -14.456], [-5.315, 4.659, -14.382], [-4.909, 2.769, -12.782], [-3.198, 5.463, -12.736], [-6.372, -0.194, -12.693], [-2.862, -0.199, -12.73], [-4.649, -2.174, -12.631], [-1.584, 3.416, -12.533], [-1.902, 7.578, -12.448], [-4.815, 2.763, -10.818], [-4.78, -2.721, -10.738], [-1.597, 2.797, -10.716], [-1.614, 8.241, -10.665], [-3.179, -0.002, -10.652], [-6.384, -0.001, -10.579], [-3.181, 5.503, -10.595], [-6.373, -3.68, -10.146], [-3.204, 1.849, -10.136], [-4.802, 4.599, -10.111], [-6.364, 1.84, -10.051], [-4.782, -0.898, -10.015], [-1.632, -0.938, -9.97], [-1.595, 4.625, -9.958], [-6.38, -3.682, -8.162], [-3.195, 1.852, -8.151], [-4.796, 4.596, -8.132], [-6.368, 1.849, -8.098], [-4.779, -0.918, -8.069], [-1.598, -0.921, -8.042], [-1.597, 4.602, -8.034], [-4.791, -2.769, -7.476], [-1.594, 2.745, -7.474], [-7.963, 2.773, -7.466], [-4.776, 2.768, -7.468], [-3.194, 0.02, -7.452], [-3.21, 5.513, -7.442], [-6.372, 0.009, -7.441], [-4.787, -2.764, -5.518], [-6.377, 0.004, -5.496], [-3.19, 0.008, -5.503], [-4.779, 2.763, -5.515], [0.004, 0.005, -5.512], [-1.594, 2.753, -5.517], [-3.197, 5.521, -5.496], [-6.378, -3.682, -4.868], [-1.597, 4.598, -4.872], [-4.783, -0.921, -4.87], [-6.375, 1.846, -4.868], [-1.594, -0.916, -4.872], [-3.188, 1.844, -4.865], [-4.79, 4.601, -4.866], [-6.377, -3.682, -2.917], [-1.594, 4.602, -2.917], [-4.783, -0.92, -2.917], [-6.377, 1.841, -2.917], [-1.594, -0.92, -2.917], [-3.188, 1.841, -2.917], [-4.783, 4.602, -2.917], [-4.783, -2.761, -2.277], [-6.377, 0.0, -2.277], [-3.188, 0.0, -2.277], [-4.783, 2.761, -2.277], [0.0, 0.0, -2.277], [-1.594, 2.761, -2.277], [-3.188, 5.522, -2.277], [-4.783, -2.761, -0.32], [-6.377, 0.0, -0.32], [-3.188, 0.0, -0.32], [-4.783, 2.761, -0.32], [0.0, 0.0, -0.32], [-1.594, 2.761, -0.32], [-3.188, 5.522, -0.32], [-6.377, -3.682, 0.32], [-1.594, 4.602, 0.32], [-4.783, -0.92, 0.32], [-6.377, 1.841, 0.32], [-1.594, -0.92, 0.32], [-3.188, 1.841, 0.32], [-4.783, 4.602, 0.32], [-6.377, -3.682, 2.277], [-1.594, 4.602, 2.277], [-4.783, -0.92, 2.277], [-6.377, 1.841, 2.277], [-1.594, -0.92, 2.277], [-3.188, 1.841, 2.277], [-4.783, 4.602, 2.277], [-4.783, -2.761, 2.917], [-6.377, 0.0, 2.917], [-3.188, 0.0, 2.917], [-4.783, 2.761, 2.917], [0.0, 0.0, 2.917], [-1.594, 2.761, 2.917], [-3.188, 5.522, 2.917], [-4.788, -2.762, 4.873], [-6.376, 0.008, 4.871], [-3.183, 0.002, 4.871], [-4.786, 2.752, 4.871], [0.001, -0.004, 4.869], [-1.598, 2.756, 4.869], [-3.182, 5.527, 4.871], [-6.386, -3.693, 5.507], [-1.585, 4.596, 5.498], [-4.78, -0.912, 5.497], [-6.385, 1.846, 5.526], [-1.59, -0.913, 5.516], [-3.191, 1.84, 5.516], [-4.777, 4.596, 5.484], [-4.767, 4.594, 7.426], [-1.575, 4.588, 7.445], [-4.779, -0.907, 7.447], [-6.39, -3.702, 7.462], [-3.194, 1.841, 7.476], [-1.59, -0.907, 7.478], [-6.394, 1.851, 7.495], [-4.78, -2.769, 8.009], [-3.167, 5.518, 8.045], [-6.377, -0.0, 8.101], [-4.786, 2.769, 8.11], [-3.191, 0.003, 8.118], [-1.593, 2.755, 8.116], [-0.013, 0.005, 8.18], [-4.749, -2.792, 9.921], [-3.122, 5.503, 9.976], [-6.368, -0.011, 10.061], [-4.792, 2.79, 10.073], [-1.584, 2.739, 10.074], [-3.211, -0.002, 10.093], [-0.034, 0.002, 10.204], [-4.731, 4.666, 10.618], [-4.808, -1.006, 10.644], [-1.574, 4.58, 10.743], [-3.198, 1.852, 10.764], [-6.324, -3.623, 10.765], [-1.656, -0.998, 10.778], [-6.366, 1.824, 10.783], [-5.539, -2.406, 12.912], [-4.241, 6.047, 12.884], [-4.149, -0.181, 13.181], [-5.584, 3.836, 13.17], [-6.188, 1.375, 13.24], [-1.686, 4.571, 13.232], [-3.501, 2.277, 13.217], [-1.162, 2.075, 13.823], [-2.187, 7.048, 13.79], [-7.354, 3.501, 15.022], [-2.354, 0.099, 15.008], [-6.048, -0.655, 15.081], [-3.7, 4.278, 15.079], [-4.062, -2.296, 15.382], [-4.866, 1.879, 15.469], [-1.681, 4.576, 16.613], [-0.867, 0.434, 17.01], [-2.71, 2.247, 17.004], [-3.546, 6.326, 17.041], [-6.19, -2.695, 17.096], [-6.98, 1.369, 16.985], [-5.449, 3.908, 17.057], [-4.314, -0.147, 17.021], [-4.882, 1.855, 18.569], [-4.044, -2.256, 18.574], [-3.455, 4.222, 18.913], [-2.477, 0.109, 18.988], [-7.22, 3.381, 19.022], [-6.256, -0.555, 18.934], [-1.299, 2.592, 19.261], [-2.081, 6.602, 19.239], [-5.274, 3.886, 20.769], [-4.458, -0.283, 20.784], [-6.34, 1.457, 20.96], [-5.506, -2.644, 20.752], [-3.438, 2.087, 20.786], [-4.164, 6.255, 20.852], [-0.931, 0.679, 21.17], [-1.684, 4.648, 20.963], [-2.032, 6.814, 22.485], [-1.384, 2.646, 22.649], [-6.794, 3.594, 22.823], [-6.091, -0.732, 22.854], [-2.962, 0.06, 22.828], [-3.636, 4.121, 22.734], [-4.882, 1.897, 23.178], [-4.16, -2.305, 23.326]]}}, {"contact_face": "(111)", "contact_strains_percent": [1.8, -6.7], "area_angstrom2": 35.2, "formula": "Ga48N36Pt15", "electron_barrier_eV": 1.24, "hole_barrier_eV": 1.91, "interface_energy_J_per_m2": 1.05, "rough_electron_barrier_at_the_opposite_face_eV": 0.95, "k_mesh": [6, 4, 1], "largest_force_eV_per_angstrom": 0.063, "relaxation_settled": true, "thickest_mixed_layer_angstrom": 0.0, "contact_atoms": 27, "contact_atoms_over_3.6_angstrom_from_the_semiconductors": 18, "structure_from_the_learned_potential": {"lattice_angstrom": [[0.0, 5.523, 0.0], [-6.377, 0.0, 0.0], [3.231, 0.199, 35.878]], "species": ["Pt", "Pt", "Ga", "Pt", "Ga", "Ga", "N", "N", "N", "N", "Ga", "Ga", "Ga", "Ga", "N", "N", "N", "N", "Ga", "Ga", "Ga", "Ga", "N", "N", "N", "N", "Ga", "Ga", "Ga", "Ga", "N", "N", "N", "N", "Ga", "Ga", "Ga", "Ga", "N", "N", "N", "N", "Ga", "Ga", "Ga", "Ga", "N", "N", "N", "N", "Ga", "Ga", "Ga", "Ga", "N", "N", "N", "N", "Ga", "Ga", "Ga", "Ga", "N", "N", "N", "N", "Ga", "Ga", "Ga", "Ga", "N", "N", "N", "N", "Ga", "Ga", "Ga", "Ga", "Pt", "Ga", "Pt", "Ga", "Pt", "Ga", "Pt", "Pt", "Ga", "Pt", "Ga", "Ga", "Pt", "Pt", "Pt", "Pt", "Ga", "Pt", "Ga", "Ga", "Pt"], "cartesian_positions_angstrom": [[-3.82, 4.407, -14.178], [-3.539, 1.639, -14.146], [-1.707, 2.916, -12.822], [-0.089, 4.986, -12.721], [-4.925, 2.851, -12.55], [-2.529, 0.113, -12.501], [-1.626, 2.763, -10.792], [-6.374, 5.522, -10.662], [-3.122, 0.009, -10.649], [-4.806, 2.766, -10.656], [-0.046, 1.833, -10.082], [-3.185, 1.852, -10.051], [-4.756, 4.64, -10.068], [-1.558, 4.568, -10.001], [-0.013, 1.843, -8.124], [-3.187, 1.848, -8.107], [-4.77, 4.61, -8.113], [-1.585, 4.587, -8.071], [-4.789, 2.768, -7.473], [-3.183, 0.002, -7.457], [-6.365, 0.004, -7.459], [-1.594, 2.753, -7.438], [-3.186, 0.001, -5.511], [-4.784, 2.761, -5.522], [0.004, 0.002, -5.512], [-1.594, 2.758, -5.5], [-4.78, 4.602, -4.868], [0.004, 1.841, -4.864], [-1.591, 4.604, -4.867], [-3.192, 1.841, -4.866], [-4.783, 4.602, -2.917], [0.0, 1.841, -2.917], [-1.594, 4.602, -2.917], [-3.188, 1.841, -2.917], [-3.188, 0.0, -2.277], [-4.783, 2.761, -2.277], [0.0, 0.0, -2.277], [-1.594, 2.761, -2.277], [-3.188, 0.0, -0.32], [-4.783, 2.761, -0.32], [0.0, 0.0, -0.32], [-1.594, 2.761, -0.32], [-4.783, 4.602, 0.32], [0.0, 1.841, 0.32], [-1.594, 4.602, 0.32], [-3.188, 1.841, 0.32], [-4.783, 4.602, 2.277], [0.0, 1.841, 2.277], [-1.594, 4.602, 2.277], [-3.188, 1.841, 2.277], [-3.188, 0.0, 2.917], [-4.783, 2.761, 2.917], [0.0, 0.0, 2.917], [-1.594, 2.761, 2.917], [-3.19, 0.003, 4.872], [-4.779, 2.76, 4.873], [-0.002, -0.002, 4.878], [-1.599, 2.759, 4.872], [-4.778, 4.601, 5.503], [0.0, 1.846, 5.499], [-1.602, 4.598, 5.503], [-3.189, 1.839, 5.517], [-1.61, 4.59, 7.459], [0.004, 1.848, 7.454], [-4.775, 4.605, 7.46], [-3.191, 1.839, 7.484], [-0.01, 5.519, 8.038], [-4.786, 2.773, 8.106], [-3.187, 0.001, 8.119], [-1.589, 2.751, 8.11], [-0.037, 5.509, 9.966], [-4.792, 2.804, 10.078], [-1.57, 2.725, 10.077], [-3.184, 0.008, 10.102], [-4.829, 4.659, 10.696], [-6.345, 1.794, 10.715], [-3.203, 1.873, 10.754], [-1.58, 4.572, 10.714], [-5.559, 0.555, 12.842], [-5.66, 2.712, 14.031], [-3.338, 2.303, 13.206], [-3.527, 4.872, 13.452], [-1.183, 4.162, 13.131], [-1.354, 1.041, 13.913], [-5.391, 4.755, 15.388], [-3.065, 0.624, 15.768], [-3.343, 3.405, 16.067], [-0.908, 2.445, 16.039], [-1.091, 4.97, 16.801], [-5.193, 1.064, 17.313], [-5.439, 3.547, 17.877], [-3.064, 4.851, 18.485], [-2.72, 2.115, 18.145], [-0.642, 0.373, 19.113], [-0.946, 3.122, 19.507], [-4.7, 1.551, 19.847], [-4.961, 4.58, 20.206], [-2.59, 0.671, 20.934], [-3.077, 3.282, 21.174]]}, "structure_relaxed_in_r2scan": {"lattice_angstrom": [[0.0, 5.523, 0.0], [-6.377, 0.0, 0.0], [3.185, 0.13, 35.855]], "species": ["Pt", "Pt", "Ga", "Pt", "Ga", "Ga", "N", "N", "N", "N", "Ga", "Ga", "Ga", "Ga", "N", "N", "N", "N", "Ga", "Ga", "Ga", "Ga", "N", "N", "N", "N", "Ga", "Ga", "Ga", "Ga", "N", "N", "N", "N", "Ga", "Ga", "Ga", "Ga", "N", "N", "N", "N", "Ga", "Ga", "Ga", "Ga", "N", "N", "N", "N", "Ga", "Ga", "Ga", "Ga", "N", "N", "N", "N", "Ga", "Ga", "Ga", "Ga", "N", "N", "N", "N", "Ga", "Ga", "Ga", "Ga", "N", "N", "N", "N", "Ga", "Ga", "Ga", "Ga", "Pt", "Ga", "Pt", "Ga", "Pt", "Ga", "Pt", "Pt", "Ga", "Pt", "Ga", "Ga", "Pt", "Pt", "Pt", "Pt", "Ga", "Pt", "Ga", "Ga", "Pt"], "cartesian_positions_angstrom": [[-3.913, 4.443, -14.264], [-3.528, 1.65, -14.045], [-1.672, 2.863, -12.825], [-0.15, 5.068, -12.734], [-4.942, 2.908, -12.563], [-2.621, 0.052, -12.488], [-1.616, 2.763, -10.78], [-6.375, 5.517, -10.653], [-3.134, -0.006, -10.628], [-4.81, 2.774, -10.669], [-0.042, 1.831, -10.083], [-3.188, 1.851, -10.068], [-4.769, 4.637, -10.059], [-1.555, 4.569, -10.002], [-0.009, 1.84, -8.117], [-3.188, 1.846, -8.112], [-4.773, 4.606, -8.101], [-1.583, 4.584, -8.066], [-4.787, 2.762, -7.472], [-3.182, 0.001, -7.463], [-6.366, 0.001, -7.459], [-1.594, 2.748, -7.442], [-3.186, 0.002, -5.51], [-4.783, 2.761, -5.517], [0.005, 0.002, -5.508], [-1.594, 2.757, -5.498], [-4.779, 4.602, -4.87], [0.003, 1.841, -4.865], [-1.592, 4.604, -4.869], [-3.191, 1.841, -4.866], [-4.783, 4.602, -2.917], [0.0, 1.841, -2.917], [-1.594, 4.602, -2.917], [-3.188, 1.841, -2.917], [-3.188, 0.0, -2.277], [-4.783, 2.761, -2.277], [0.0, 0.0, -2.277], [-1.594, 2.761, -2.277], [-3.188, 0.0, -0.32], [-4.783, 2.761, -0.32], [0.0, 0.0, -0.32], [-1.594, 2.761, -0.32], [-4.783, 4.602, 0.32], [0.0, 1.841, 0.32], [-1.594, 4.602, 0.32], [-3.188, 1.841, 0.32], [-4.783, 4.602, 2.277], [0.0, 1.841, 2.277], [-1.594, 4.602, 2.277], [-3.188, 1.841, 2.277], [-3.188, 0.0, 2.917], [-4.783, 2.761, 2.917], [0.0, 0.0, 2.917], [-1.594, 2.761, 2.917], [-3.179, 0.01, 4.87], [-4.77, 2.768, 4.87], [0.008, 0.005, 4.876], [-1.588, 2.764, 4.87], [-4.766, 4.609, 5.507], [0.012, 1.854, 5.504], [-1.592, 4.604, 5.505], [-3.18, 1.847, 5.52], [-1.591, 4.598, 7.458], [0.025, 1.861, 7.456], [-4.752, 4.616, 7.46], [-3.173, 1.85, 7.481], [0.011, 5.529, 8.04], [-4.764, 2.784, 8.119], [-3.164, 0.013, 8.127], [-1.571, 2.758, 8.119], [-0.016, 5.519, 9.964], [-4.765, 2.819, 10.088], [-1.554, 2.732, 10.084], [-3.151, 0.024, 10.101], [-4.798, 4.683, 10.7], [-6.322, 1.806, 10.715], [-3.181, 1.882, 10.795], [-1.553, 4.581, 10.713], [-5.57, 0.559, 12.83], [-5.702, 2.692, 14.038], [-3.343, 2.302, 13.258], [-3.55, 4.892, 13.468], [-1.214, 4.16, 13.135], [-1.356, 1.023, 13.934], [-5.42, 4.74, 15.342], [-3.059, 0.569, 15.809], [-3.374, 3.325, 15.932], [-0.892, 2.283, 16.123], [-1.142, 4.792, 16.838], [-5.177, 1.023, 17.307], [-5.442, 3.579, 17.83], [-3.197, 4.994, 18.485], [-2.777, 2.302, 18.162], [-0.735, 0.361, 19.081], [-0.852, 2.987, 19.531], [-4.814, 1.594, 19.798], [-5.023, 4.614, 20.22], [-2.662, 0.684, 20.878], [-3.161, 3.249, 21.147]]}}], "notes_on_the_results": {"notes": ["the search could add or remove atoms at the chemical potentials given, as if from a reservoir, and the interface energy includes what that gained; had the two crystals been their only source, with pure elements left over, the same cells would give 1.36 J/m², or less if those elements reacted in turn"]}, "run_times": ["structure search with the learned potential PET-MAD, 2 runs (99 to 188 atoms): 632 to 722 s each on 16 vCPUs (AMD EPYC).", "r²SCAN relaxation in our DFT code, 2 runs (99 to 188 atoms): 96 to 326 s each on 16 vCPUs (AMD EPYC).", "r²SCAN single point in our DFT code (188 atoms): 1,956 s on 16 vCPUs (AMD EPYC).", "r²SCAN single point in our DFT code (99 atoms): 143 s on 16 vCPUs (Intel Xeon)."]}